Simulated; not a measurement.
{"reaction": "MoF5 + NH3 → MoF4(NH2) + HF", "what": "Exchange of F in molybdenum pentafluoride with NH3, in the gas", "ligands": {"NH2": "amido"}, "about": "Each species is calculated as one uncharged molecule in vacuum, in its lowest form found, whatever its form in a real solid, liquid or vapour. Molecules are chosen to fill series, and some have never been made.", "series": ["Exchange of F in MF5 with NH3, in the gas", "Exchange of X in MoX5 with NH3, in the gas", "Exchange of F in MoF5 with a co-reactant, in the gas"], "method": {"program": "The DFT code, in Gaussian basis sets, with all electrons and scalar relativity (X2C).", "structures": "Shapes, conformers and spins were searched with the learned potential OrbMol-v2. The lowest few of each spin were then relaxed in PBE0-D3(BJ), which also gave the harmonic vibrations. That used x2c-TZVPPall on C and H, and the energies' basis on other atoms.", "energies": "Single points on those structures, each with a search for lower electronic states, in x2c-TZVPPall (quadruple zeta from K on) with added diffuse functions, and with no counterpoise correction. Open shells are unrestricted, and so is a singlet where that lowers it. Each species has the spin that is lowest in ωB97M-V, which is the main method. ωB97M(2) is a double hybrid. Its second-order term can fail badly for a partly filled d shell, above all in the first row.", "CCSD(T)": "On restricted Hartree–Fock orbitals, in x2c-TZVPPall, plus MP2's change on going to x2c-QZVPPall with added diffuse functions. Hf to Hg instead have cc-pwCVTZ-PP and cc-pwCVQZ-PP, with core potentials. The valence is correlated, with any shells just under it, and the rest is frozen. It isn't extrapolated to a complete basis.", "thermal_terms": "An ideal gas at 1 bar, of rigid rotors with PBE0-D3(BJ)'s unscaled harmonic vibrations. The entropy of modes under about 100 cm⁻¹ is damped by Grimme's formula. Only one conformer counts, so entropies and free energies of floppy molecules are rough. All the methods share these terms, and the spin–orbit shift.", "charges_and_bond_orders": "Intrinsic charges and spin populations come from the DFT code's own form of intrinsic atomic orbitals, and bond orders are Wiberg–Mayer indices in similar orbitals.", "spin_orbit_coupling": "Its shift is that of self-consistent two-component PBE0, in a triple-zeta basis with spin–orbit core potentials on heavy atoms. A light degenerate radical has its first-order lowering instead, and a free F, Cl or Br atom has its hydride's shift plus that lowering (an atom's from the DFT code's built-in PBE atom)."}, "check_against_measurements": "This reaction counts as unchecked, as the check had too few cases like it. On 30 measured exchange enthalpies (nearly all the mean, per ligand, of replacing all of a centre's halides, methyls or hydrides with HF or water), ωB97M-V is off by a mean of 5 kJ/mol (11%), and passes the marks that were set beforehand.", "check_of_the_search": "Of 139 random reactions that were searched again, with 2.5 times the effort and other random starts, 0 of 263 species and 2 of 32 saddles came out over 4 kJ/mol lower. The largest fall in a barrier was 41 kJ/mol (13%). The reaction enthalpies moved by a mean of 0.1 kJ/mol (0.04%). That leaves out 1 whose repeat hadn't ended.", "products_less_reactants": {"enthalpy_at_298_K_kJ_per_mol": {"ωB97M-V": -20.2, "PBE0-D3(BJ)": -25.1, "r²SCAN-D4": -13.8, "ωB97M(2)": -21.9, "CCSD(T)": -36.4}, "agreement": "The 5 values agree on its sign. They span 23 kJ/mol, or 112% of ωB97M-V's.", "its_parts_kJ_per_mol": {"ωB97M-V electronic energy": -18.5, "spin–orbit shift": 0.8, "PBE0-D3(BJ) zero-point energy": -1.7, "heating to 298 K": -0.8}, "PBE0-D3(BJ)_entropy_at_298_K_J_per_mol_K": -19, "ωB97M-V_Gibbs_energy_at_1_bar_kJ_per_mol": {"298 K": -15, "500 K": -12, "700 K": -12}, "D3(BJ)_dispersion's_part_of_PBE0's_value_kJ_per_mol": -3.6}, "barrier": {"path": "One step, in the reactant's spin, in which one molecule of the co-reactant binds to the centre, and passes a hydrogen to the leaving ligand's donor atom. No other mechanism was searched, and one may be faster. Any complex of the two reactants isn't calculated here. Where a Lewis acid meets a base such as NH3 or H2O, the barrier from their complex can be higher by 100 kJ/mol or more.", "search": "It's the lowest found in 16 tries with the learned potential OrbMol-v2, refined in PBE0-D3(BJ). It was followed downhill to both sides in PBE0-D3(BJ) too.", "check_against_measurements": "This kind of step is unchecked, as the check had no such case. A check on 9 measured activation energies (of β-hydride elimination from alkyls of B, Al and Ga, and of the decay of SiH4, Si2H6 and GeH4) missed its marks, as only 5 gave a saddle in PBE0. With ωB97M-V added for such saddles, 9 of the same cases give one, and ωB97M-V is off by a mean of 10 kJ/mol (6.3%), and most on Si2H6, whose saddle lies under its products. Its changes between like molecules are 83% off, and too few are clear for a verdict.", "notes": ["The saddle lies below the separate reactants, which first bind to each other."], "from_the_separate_reactants_to_the_saddle_without_tunnelling": {"enthalpy_at_298_K_kJ_per_mol": {"ωB97M-V": -3.8, "PBE0-D3(BJ)": -8.1, "r²SCAN-D4": -8.3, "ωB97M(2)": -2.8, "CCSD(T)": -11.1}, "agreement": "The 5 values leave its sign open, as at least one is within 4 kJ/mol of zero. They span 8 kJ/mol.", "its_parts_kJ_per_mol": {"ωB97M-V electronic energy": -1.9, "spin–orbit shift": 0.7, "PBE0-D3(BJ) zero-point energy": 3.6, "heating to 298 K": -6.3}, "PBE0-D3(BJ)_entropy_at_298_K_J_per_mol_K": -163, "ωB97M-V_Gibbs_energy_at_1_bar_kJ_per_mol": {"298 K": 45, "500 K": 77, "700 K": 109}, "D3(BJ)_dispersion's_part_of_PBE0's_value_kJ_per_mol": -8.6}, "saddle_in_PBE0-D3(BJ)": {"imaginary_wavenumber_cm⁻¹": 141, "breaking": [{"bond": "N–H", "length_Å": 1.513, "order": 0.27}, {"bond": "Mo–F", "length_Å": 2.338, "order": 0.19}], "forming": [{"bond": "F–H", "length_Å": 1.006, "order": 0.51}, {"bond": "Mo–N", "length_Å": 1.992, "order": 0.84}], "moving_hydrogen's_intrinsic_charge_e": 0.43, "centre's_intrinsic_charge_e": 2.06, "atoms_Å": "Mo 0.000 0.000 0.000; F -0.470 1.477 -1.042; F 0.320 0.886 1.540; F -1.717 -0.555 -0.200; F 2.261 0.594 0.002; F 0.369 -1.722 0.623; N 0.999 -0.582 -1.622; H 2.114 0.105 -0.865; H 1.143 -1.578 -1.728; H 0.760 -0.118 -2.488"}}, "rates": {"method": "Transition-state theory for this one path, with no tunnelling or recrossing, for a free precursor molecule in 100 Pa of the co-reactant. It's capped where the step or its reverse would outrun the collisions of hard spheres 5 Å across. Where the two bind by over about 90 kJ/mol, most of the precursor can be held as their complex, and reacts more slowly than this. It's the forward rate alone, in the high-pressure limit, so a small molecule at a reactor's pressure can be far slower, and a surface far faster. The rates aren't checked against measurements, and an error of 10 kJ/mol changes one 8-fold at 300 °C. The methods share their entropies, whose error can be tenfold too, and isn't in the spread.", "200 °C": {"log10_of_the_rate_per_s": {"ωB97M-V": 1.9, "PBE0-D3(BJ)": 2.4, "r²SCAN-D4": 2.4, "ωB97M(2)": 1.8, "CCSD(T)": 2.7}, "spread_across_methods_in_powers_of_ten": 0.9, "in_ωB97M-V": {"set_by": "the saddle", "ΔH_kJ_per_mol": -4, "log10_of_the_prefactor_of_exp(−ΔH/RT)_per_s": 1.5}}, "300 °C": {"log10_of_the_rate_per_s": {"ωB97M-V": 1.9, "PBE0-D3(BJ)": 2.3, "r²SCAN-D4": 2.4, "ωB97M(2)": 1.9, "CCSD(T)": 2.6}, "spread_across_methods_in_powers_of_ten": 0.8, "in_ωB97M-V": {"set_by": "the saddle", "ΔH_kJ_per_mol": -3, "log10_of_the_prefactor_of_exp(−ΔH/RT)_per_s": 1.7}}, "400 °C": {"log10_of_the_rate_per_s": {"ωB97M-V": 2.0, "PBE0-D3(BJ)": 2.3, "r²SCAN-D4": 2.3, "ωB97M(2)": 1.9, "CCSD(T)": 2.5}, "spread_across_methods_in_powers_of_ten": 0.6, "in_ωB97M-V": {"set_by": "the saddle", "ΔH_kJ_per_mol": -2, "log10_of_the_prefactor_of_exp(−ΔH/RT)_per_s": 1.8}}}, "species": [{"species": "MoF5", "name": "molybdenum pentafluoride", "formula": "F5Mo", "spin": "doublet", "⟨S²⟩_in_ωB97M-V": 0.752, "starts_relaxed": {"by the learned potential": 16, "by DFT, until clearly higher": 6}, "in_PBE0-D3(BJ)": {"bonds_to_the_centre": [{"ligand": "F", "count": 2, "distances_Å": {"Mo–F": 1.809}, "bond_order": 0.88, "relaxed_force_constant_N_per_m": 308, "ligand's_intrinsic_charge_e": -0.41}, {"ligand": "F", "count": 2, "distances_Å": {"Mo–F": 1.863}, "bond_order": 0.75, "relaxed_force_constant_N_per_m": 431, "ligand's_intrinsic_charge_e": -0.48}, {"ligand": "F", "count": 1, "distances_Å": {"Mo–F": 1.789}, "bond_order": 0.9, "relaxed_force_constant_N_per_m": 513, "ligand's_intrinsic_charge_e": -0.38}], "angles_degrees": {"F–Mo–F": [89, 90, 91, 111, 124, 178]}, "centre's_charge_e": {"intrinsic": 2.16, "Bader": 2.9}, "centre's_intrinsic_spin_population": 0.84, "dipole_moment_D": 0.72, "highest_filled_level_eV": -8.03, "orbital_gap_eV": 3.21, "zero_point_energy_kJ_per_mol": 29.0, "entropy_at_298_K_J_per_mol_K": 363, "strongest_harmonic_infrared_bands_[cm⁻¹,km/mol]": [[218, 48], [236, 8], [660, 242], [703, 349], [776, 226]], "atoms_Å": "Mo 0.000 0.000 0.000; F -1.335 -0.711 -0.993; F 1.244 -0.888 -1.066; F 0.786 1.570 -0.342; F -1.269 0.837 1.077; F 0.437 -1.081 1.383"}}, {"species": "NH3", "name": "ammonia", "formula": "H3N", "smiles": "N", "spin": "singlet"}, {"species": "MoF4(NH2)", "name": "amidotetrafluoromolybdenum", "formula": "H2F4MoN", "spin": "doublet", "⟨S²⟩_in_ωB97M-V": 0.753, "starts_relaxed": {"by the learned potential": 24, "by DFT, until clearly higher": 5}, "in_PBE0-D3(BJ)": {"bonds_to_the_centre": [{"ligand": "F", "count": 2, "distances_Å": {"Mo–F": 1.822}, "bond_order": 0.8, "relaxed_force_constant_N_per_m": 449, "ligand's_intrinsic_charge_e": -0.44}, {"ligand": "F", "count": 2, "distances_Å": {"Mo–F": 1.877}, "bond_order": 0.72, "relaxed_force_constant_N_per_m": 398, "ligand's_intrinsic_charge_e": -0.51}, {"ligand": "NH2", "count": 1, "distances_Å": {"Mo–N": 1.86}, "bond_order": 1.26, "relaxed_force_constant_N_per_m": 479, "ligand's_intrinsic_charge_e": -0.1}], "angles_degrees": {"F–Mo–F": [90, 135, 178], "F–Mo–N": [89, 112]}, "centre's_charge_e": {"intrinsic": 2.0, "Bader": 2.75}, "centre's_intrinsic_spin_population": 0.89, "dipole_moment_D": 2.79, "highest_filled_level_eV": -7.56, "orbital_gap_eV": 3.72, "zero_point_energy_kJ_per_mol": 93.1, "entropy_at_298_K_J_per_mol_K": 363, "strongest_harmonic_infrared_bands_[cm⁻¹,km/mol]": [[538, 142], [660, 258], [705, 81], [721, 291], [777, 86]], "atoms_Å": "Mo 0.000 0.000 0.000; F 0.194 0.446 -1.756; F 1.848 -0.296 0.144; F -1.840 0.359 -0.097; F -0.333 -1.542 0.911; N 0.186 1.466 1.130; H -0.600 2.040 1.402; H 1.081 1.742 1.512"}}, {"species": "HF", "name": "hydrogen fluoride", "formula": "HF", "smiles": "F", "spin": "singlet"}], "run_times": ["search over shapes, conformers and spins, with the learned potential OrbMol-v2, 4 runs (2 to 8 atoms): 10 to 38 s each on 4 vCPUs (AMD EPYC, Intel Xeon).", "PBE0-D3(BJ) relaxations and vibrations, in the DFT code, 4 runs (2 to 8 atoms): 4 to 1,085 s each on 4 vCPUs (AMD EPYC).", "single points in four functionals, with PBE0's charges and bond orders, in the DFT code, 5 runs (2 to 10 atoms): 9 to 142 s each on 4 vCPUs (AMD EPYC).", "PBE0 single points without and with spin–orbit coupling, in the DFT code, 5 runs (2 to 10 atoms): 3 to 65 s each on 4 vCPUs (AMD EPYC).", "CCSD(T) in a triple-zeta basis, and MP2 in a quadruple-zeta one, in the DFT code (6 atoms): 428 s on 8 vCPUs (AMD EPYC).", "CCSD(T) in a triple-zeta basis, and MP2 in a quadruple-zeta one, in the DFT code, 2 runs (2 to 4 atoms): 3 s each on 4 vCPUs (AMD EPYC).", "CCSD(T) in a triple-zeta basis, and MP2 in a quadruple-zeta one, in the DFT code, 2 runs (8 to 10 atoms): 272 to 668 s each on 16 vCPUs (AMD EPYC).", "search for the saddle point, with the learned potential OrbMol-v2 (10 atoms): 110 s on 4 vCPUs (AMD EPYC).", "PBE0-D3(BJ) saddle search and vibrations, in the DFT code (10 atoms): 1,050 s on 4 vCPUs (AMD EPYC)."]}